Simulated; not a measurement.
{"formula": "CoGa2O4", "space_group": "Imma", "property": "relaxed structure and ground state", "method": {"name": "BLYP", "program": "dft", "in_general": "The crystal is relaxed with density functional theory in a plane-wave PAW code, using BLYP, a GGA functional, with spin. DFT starts from a learned potential's guess (PET-MAD or PET-OMat) where that lies near the starting structure, and from the starting structure too where the guess goes far. A few collinear magnetic orders are tried wherever a moment survives, and the relaxation keeps the starting symmetry unless such an order lowers it. All this is at 0 K, for perfectly ordered crystals, without zero-point energy, spin–orbit coupling, a Hubbard U or long-range dispersion forces.", "caveats": ["The ground state's runs didn't search the filling of the open d or f shell, so a state of lower energy, perhaps with a gap, may have been missed.", "The real crystal is a cubic spinel with somewhat over half its Co on octahedral sites, mixed with Ga, and the rest on tetrahedral ones. This is an ordered model with all of it on octahedral sites, in Imma, whose a and b axes lie at 45° to the cube's."]}, "caution": "Some of these results are doubtful; see the notes after them.", "values": {"volume_Å3_per_atom": 10.9, "density_g_per_cm3": 5.71, "formation_energy_eV_per_atom": -1.525, "band_gap_eV": 0.0, "magnetic_order": "antiferromagnetic", "net_spin_moment_μB_per_formula_unit": 0.0, "largest_atomic_spin_moment_μB": 2.46}, "structure": {"cell": {"a": 5.871, "b": 6.067, "c": 8.572}, "sites": [["Co", "4c", 0.25, 0.25, 0.25], ["Ga", "4a", 0, 0, 0], ["Ga", "4e", 0, 0.25, 0.6349], ["O", "8h", 0, 0.0059, 0.2352], ["O", "8i", 0.2355, 0.25, 0.9993]], "relaxed_in": "BLYP", "starting_structure": "a calculated one from the Alexandria database", "before_relaxation": {"space_group": "Imma", "cell": {"a": 5.86, "b": 6.003, "c": 8.452}, "sites": [["Co", "4c", 0.25, 0.25, 0.25], ["Ga", "4a", 0, 0, 0], ["Ga", "4e", 0, 0.25, 0.6348], ["O", "8h", 0, 0.0065, 0.2361], ["O", "8i", 0.2352, 0.25, 0.9984]]}}, "notes_on_the_results": {"notes": ["Relaxed CoGa₂O₄: space group Imma, 14 atoms in the primitive cell, 10.90 Å³ per atom, 5.71 g/cm³", "Neighbours: Co has 6 O (4 at 2.09 and 2 at 2.15 Å) [CoO₆ octahedron, angles 85 to 95°]. Ga1 has 6 O (2 at 2.02 and 4 at 2.05 Å) [GaO₆ octahedron, angles 85 to 95°]. Ga2 has 4 O (2 at 1.91 and 2 at 1.93 Å) [GaO₄ tetrahedron]. O1 has 2 Ga at 1.91 and 2.02 Å and 2 Co at 2.09 Å. O2 has 3 Ga (1 at 1.93 and 2 at 2.05 Å) and 1 Co at 2.15 Å. The shortest Co–Co distance is 2.94 Å, Co–Ga 3.01 Å and Ga–Ga 3.03 Å.", "Formation energy: −1.525 eV per atom, from ferromagnetic hcp Co (space group P6_3/mmc), α-Ga (space group Cmce) and O₂ molecules.", "Magnetism: antiferromagnetic, with no net moment. Spins are parallel out to 2.94 Å, and opposed in half of the Co–Co pairs at 5.25 Å and in none at 5.87 Å. The spins form alternating (011) layers, 5.0 Å apart. The moments within atomic spheres, whose radii are about 0.4 of each atom's shortest bond and so grow with it, are Co ±2.46, O1 ±0.11, O2 ±0.04 μB.", "This is the lowest state found from nine collinear starts. On the structure to which parallel spins first relaxed, rougher runs with fewer k-points give the states these energies in meV per Co, by the share of Co–Co pairs that are opposed: this order (none at 2.93 Å and half at 5.26 Å), −38; all at 2.93 Å and none at 5.26 Å, −24; all at 2.93 Å and half at 5.26 Å, −22; all at 2.93 Å and all at 5.26 Å, −11.6; parallel, 0. With each relaxed and with the full k-points, this state lies 13.6 meV per Co below parallel spins. The list leaves out further states, from −11.4 up.", "Parallel spins gain 28 meV per Co by a distortion that changes the crystal's symmetry, to which an opposed order led, and the comparison allows for that.", "This order strains the crystal by up to 0.3% and shifts atoms by up to 0.02 Å, which is averaged out in the structure above.", "The list is from before parallel spins gained 28 meV per Co, so its differences hold much of that gain, and aren't couplings of the spins.", "Band gap (BLYP): none, as the valence and conduction bands overlap, by at least 0.03 eV. The density of states at the Fermi level, averaged over about 0.1 eV, is 0.04 per eV per atom."]}, "run_times": {"this_calculation": ["The learned potential PET-OMat, first guess at the structure, which DFT may not use (14 atoms): 7 s on 4 vCPUs (AMD EPYC).", "BLYP single point, 7 runs: from 4 s (14 atoms, 5×5×5 k-mesh, light settings) to 39 s (28 atoms, 64 k-points, spin-polarised, light settings) on 4 vCPUs (AMD EPYC), summing to 1.9 min.", "BLYP single point, 11 runs (spin-polarised): from 10 s (28 atoms, 64 k-points, light settings) to 1.7 min (28 atoms, 288 k-points) on 16 vCPUs, summing to 6.8 min.", "BLYP relaxation, 4 runs: from 17 s (14 atoms, 288 k-points, 8 steps) to 5.5 min (28 atoms, 120 k-points, spin-polarised, 5 steps) on 16 vCPUs, summing to 11 min.", "BLYP single point with band energies, 2 runs (28 atoms, 288 k-points, spin-polarised): 1.8 min (bands at 232 k-points) and 2.0 min (bands at 13 k-points) on 16 vCPUs.", "Together these used 5.8 vCPU-hours."]}}